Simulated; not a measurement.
{"formula": "MnNiRh3", "space_group": "Pnma", "property": "relaxed structure and formation energy", "method": {"name": "r²SCAN", "program": "dft", "known_error": "On magnetic metals in our tests, it missed measured formation enthalpies by 0.08 eV per atom and volumes by 2% on average. Its competing phases and elements may have used any of our builds. Put on one zero, their energies agreed within 0.13 meV per atom in nine of ten, but about one magnetic run in fifty ended in another state."}, "notes": ["A learned potential took the relaxation's first steps, and DFT finished it. No distortion of lower symmetry was looked for, except any that an order of spins or orbitals brings, so the crystal may be unstable against one.", "The hull is built from a list of measured and predicted phases of these elements, in the same method. Most of those were relaxed by a learned potential and then loosely by DFT, which in a few left the potential's cell as it was.", "In our tests the cohesive energies of 22 transition metals missed by 0.4 eV per atom on average, and a compound carries its elements' errors in proportion.", "The states at the Fermi level are averaged over about 0.1 eV.", "A label such as Rh1 counts that element's sites, in the structure's order.", "The formation energy is relative to antiferromagnetic δ-Mn (lower in r²SCAN than its usual form), ferromagnetic fcc Ni and fcc Rh.", "Our list of phases has no other structure of this formula, so none was compared.", "r²SCAN can give a metal moments that are too large, or that the real one lacks, and can choose the wrong order."], "values": {"formation_energy_eV_per_atom": -0.139, "energy_above_hull_meV_per_atom": 43, "cohesive_energy_eV_per_atom": 4.98, "band_gap_eV": 0.0, "states_at_fermi_level_per_eV_per_atom": 1.07, "unenhanced_sommerfeld_coefficient_mJ_per_K2_per_mol_of_atoms": 2.53, "density_g_per_cm3": 10.7, "volume_Å3_per_atom": 13.11, "magnetic_order": "antiferromagnetic", "kind_of_order_is_decided_in_this_method": true, "net_moment_μB_per_formula_unit": 0.0, "dimensions_of_bonding": 3, "is_polar": false, "nearest_neighbours_Å": {"Ni–Rh": 2.56, "Mn–Rh": 2.6}, "neighbours": {"Mn": "10 Rh at 2.60 to 2.70 Å and 2 Ni at 2.69 Å [cuboctahedron]", "Ni": "8 Rh at 2.56 to 2.67 Å, 2 Ni at 2.68 Å and 2 Mn at 2.69 Å [cuboctahedron]", "Rh1": "3 Ni (1 at 2.56 and 2 at 2.59 Å), 3 Mn (1 at 2.62, 1 at 2.66 and 1 at 2.70 Å) and 6 Rh (2 at 2.66, 2 at 2.68 and 2 at 2.69 Å) [cuboctahedron]", "Rh2": "4 Ni (2 at 2.58, 1 at 2.61 and 1 at 2.67 Å), 3 Mn (1 at 2.60 and 2 at 2.65 Å) and 5 Rh (2 at 2.66, 2 at 2.69 and 1 at 2.70 Å) [cuboctahedron]", "Rh3": "1 Ni at 2.62 Å, 4 Mn (2 at 2.62 and 2 at 2.69 Å) and 7 Rh at 2.64 to 2.70 Å [cuboctahedron]"}, "shortest_distances_of_other_pairs_Å": {"Mn–Mn": 3.74}, "lowest_mixture_of_other_formulas": [{"formula": "MnRh7", "space_group": "Fm-3m", "share_of_atoms": 0.622, "formation_energy_eV_per_atom": -0.129, "structure_is_by_analogy": true}, {"formula": "MnNi3", "space_group": "Pm-3m", "share_of_atoms": 0.267, "formation_energy_eV_per_atom": -0.203, "structure_is_from": "the Materials Project"}, {"formula": "MnRh", "space_group": "Pm-3m", "share_of_atoms": 0.111, "formation_energy_eV_per_atom": -0.42, "structure_is_from": "the Materials Project"}], "energy_above_that_mixture_meV_per_atom": 43}, "structure": {"cell": {"a": 5.28, "b": 3.771, "c": 13.172}, "sites": [["Mn", "4c", 0.107, 0.25, 0.1496], ["Ni", "4c", 0.132, 0.25, 0.5489], ["Rh", "4c", 0.1035, 0.25, 0.3549], ["Rh", "4c", 0.1373, 0.25, 0.9523], ["Rh", "4c", 0.1496, 0.25, 0.7476]], "relaxed_in": "r²SCAN", "before_relaxation": {"source": "a calculated one from the Alexandria database", "space_group": "Pnma", "cell": {"a": 5.309, "b": 3.807, "c": 13.205}, "sites": [["Mn", "4c", 0.1043, 0.25, 0.1494], ["Ni", "4c", 0.1333, 0.25, 0.5493], ["Rh", "4c", 0.0995, 0.25, 0.3542], ["Rh", "4c", 0.1352, 0.25, 0.9511], ["Rh", "4c", 0.1534, 0.25, 0.7471]]}}, "run_times": {"relaxation_and_ground_state": ["The learned potential PET-OMat, first guess at the structure, which DFT may not use (20 atoms): 10 s on 4 vCPUs (AMD EPYC).", "r²SCAN single point, with its SCF unconverged (20 atoms, 40 k-points, spin-polarised): 8.0 min on 4 vCPUs (Intel Xeon).", "r²SCAN single point, 2 runs (20 atoms, spin-polarised): 5.2 min (40 k-points) and 5.6 min (120 k-points, light settings) on 16 vCPUs (Intel Xeon).", "r²SCAN relaxation, 3 runs (spin-polarised): from 45 s (20 atoms, 140 k-points, 5 steps) to 2.1 min (40 atoms, 105 k-points, 5 steps) on 16 vCPUs (Intel Xeon), summing to 4.0 min.", "r²SCAN single point, 13 runs (spin-polarised): from 20 s (20 atoms, 120 k-points, light settings) to 2.8 min (40 atoms, 72 k-points, light settings) on 16 vCPUs (Intel Xeon), summing to 15 min.", "r²SCAN single point with band energies (20 atoms, 360 k-points, bands at 168 k-points, spin-polarised): 2.4 min on 16 vCPUs (Intel Xeon).", "Together these used 9.2 vCPU-hours."]}}